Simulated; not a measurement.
{"defect": "a dangling bond on N, backed by three Ga", "passivant": "F", "place": "1.2 Å into the GaN from interface 2, the N face, (000-1), of GaN under HfO₂", "stack": "HfO₂ on GaN(0001)", "series": ["one dangling bond's passivants (at H167, a dangling bond on N, backed by three Ga) in a stack of HfO₂ on GaN(0001), by the passivant", "F on the dangling bonds in a stack of HfO₂ on GaN(0001)"], "model": "The clean cell has 263 atoms and is 11.5 × 11.5 Å in the plane. It repeats 13 Å of GaN and 10 Å of amorphous HfO₂, with no vacuum. The cell is a periodic stack of 13 Å of GaN(0001), at its own r²SCAN lattice in the plane, and 10 Å of amorphous HfO₂, of about 9.7 g/cm³. The channel's two faces have 14 Ga–O, 12 N–Hf, 3 N–H and 1 Ga–H bonds. The film has just enough oxygen to close every shell. The learned potentials NEP89 and PET-MAD melted the film and cooled it over about 110 ps, with restraints that kept the faces' chosen bonds, the layers and a small dipole, and kept it from crystallising. It was chosen from several such quenches for a clean gap and a weak field in the channel, in r²SCAN. r²SCAN made and undid 12 defects in it, to let it settle, and relaxed its atoms and its period. A real interface has many local structures, and this is only one model.", "method": "Plane-wave PAW DFT in our DFT code, with waves that fade out about a cutoff of 510 eV and end at 561, the one k-point (¼, ¼, ¼) and 0.01 eV of Gaussian smearing. The meta-GGA r²SCAN and the screened hybrid HSE06 each relaxed all the atoms, at a fixed lattice. The learned potential PET-MAD, which knows no charge, relaxed 12 starts of the bare defect and 42 with the passivant, and proposed their forms. Rough neutral single points, and then the relaxed states' orbitals, suggested which charges could be stable with the Fermi level between about -0.7 and 4.8 eV on HSE06's scale below. No charge past ±4 was tried, nor past ±2 in a cell that differs from the clean one only by an O atom or an added H. r²SCAN relaxed the likeliest forms, and any that were built by rule, with the charge +1, 0 or −1 when bare and 0, −1 or −2 with the passivant. In each charge that the passivated one held, it also relaxed any new form among the lowest two that another learned potential found from those forms and 32 or more distortions. For the passivated defect that search had two rounds, whose starts and forms are counted together, repeats included. The second had more and other distortions, and handed up to twice as many forms to r²SCAN. HSE06 relaxed the lowest of them, and further starts. Each charge's lowest state was then solved again with a free spin and a search for lower electronic states. A charge counts only if it stays at the defect, and its periodic images are removed by this study's own solution of Komsa and Pasquarello's model for layered dielectrics. The single points are only of the charges that HSE06 holds. So small a cell can't show a shallow level. A layer's band edges are calculated apart, in the same functional on a k-mesh, and lined up by the potential at its inner atoms. They are the bulk material's, and lack a thin layer's confinement, though a monolayer's are those of the lone sheet. A crystal's have r²SCAN's shift from spin–orbit coupling, which nothing else has, and a glass's lie in the tails of its bands. No energy has vibrations or temperature.", "known_errors": "Against 10 measured activation energies of H₂'s reaction with dangling bonds and of the H's loss, with zero-point terms, HSE06 was 0.35 eV off on average (16% of their size). That missed our marks, but beat predicting no change between like cases. The others' mean misses were: HISS 0.36 eV (17%), r²SCAN 0.39 eV (18%). At the Si and Ge of a channel, its barriers counted from H₂ in the gas were on average 0.33 eV too low (21%), and its energies to free an H atom 0.48 eV too high (18%). Some of the measured barriers count from H₂ dissolved in the oxide, which could move that first error by 0.1 eV (6%) either way. Those are all in Si, SiGe, SiC or SiO₂, and no other material's, passivant's or step's energy was checked. r²SCAN's anharmonic X–H stretches were on average 2.6% from 12 measured ones, some of them on free surfaces. That failed our check, as it did no better between like cases than predicting no change. Against 10 measured levels of dangling bonds at Si and SiC under SiO₂, HSE06 was 0.58 eV off on average (28% of the gap). That failed our check, as it did no better between like cases than predicting no change. On Si its +1/0 levels were on average 0.31 eV too low (28%), and its 0/−1 levels 0.13 eV too high (12%). On SiC those of a C adatom over a second-layer C, which may not be the measured centre, were 2.01 eV too high (62%). On the hollow site, which was tried afterwards, its +1/0 level was 0.43 eV too low (13%), and its 0/−1 level 0.92 eV too high (28%). Against 46 measured levels of main-group defects in bulk crystals, placed in the middle of such stacks' channels, HSE06 gave a value for 43, and was 0.13 eV off on average (7% of the gap). That missed our marks, but beat predicting no change between like cases. Against 24 measured levels of transition metals placed likewise, HSE06 was 0.18 eV off on average (13% of the gap). That passed our check. Against 9 measured levels in insulators, which are less surely assigned, HSE06 gave a value for 7, and was 0.54 eV off on average (8% of the insulator's calculated gap), mostly too low. That missed our marks, but beat predicting no change between like cases. Against 36 measured valence offsets at insulators, HSE06 was 0.73 eV off on average (36% of their size), mostly too low. That missed our marks, but beat predicting no change between like cases. HSE06's isotropic hyperfine couplings were a median of 22% from 9 measured ones. That missed our marks, but beat predicting no change between like cases. This stack's HSE06 barrier for holes from GaN into amorphous HfO₂, at its (0001) face, is 0.45 eV (75%) over the median of 5 laboratories' measurements, which span 1.1 eV. This stack's HSE06 barrier for holes from GaN into amorphous HfO₂, at its (000-1) face, is 0.71 eV (51%) under one laboratory's measurement. A 4×4 k-mesh moved r²SCAN's formation energies of seven defects by up to 0.03 eV (about 1%) in a stack on Si that is 12 Å wide, and a Si vacancy's by 0.18 eV (about 5%) in one of 11 Å. The search for forms had one round unless the method says two, and it can miss a lower one, above all in a glass. After one round, a harder search put some charge over 0.1 eV lower in r²SCAN in 18 of 70 random defects, by 0.55 eV on average (19% of those formation energies) and up to 1.3. After two, a third round did so in 8 of 50 others, by 0.47 eV on average (23% of those formation energies) and up to 1.0. A state with fewer than two unpaired electrons had our DFT code's light search for lower electronic states, and its standard one lowered none of 180 such states. In 139 defects, VASP's r²SCAN levels on the same structures differed by 0.02 eV on average (0.8% of the first layer's HSE06 gap). In 73 cases drawn at random, a wider search from another seed found a passivated form over 0.1 eV lower in r²SCAN for 21, by up to 3.44 eV (74% of its binding energy). In 69 cases, VASP's r²SCAN binding energy on the same structures differed by 0.03 eV on average (0.5%).", "notes": ["The stack was built round an H atom at this site, so a larger passivant may have less room than one that was there as the insulator grew.", "In each charge the search preferred forms in which the passivant stays as a cap on that atom. One with other bonds can be lower.", "In HSE06 the passivant isn't only a cap, as it also bonds to other atoms: in charge 0, Hf230. Such a charge's energies aren't those of one bond.", "In HSE06's charge −1 the passivant has left the defect's own atoms, and bonds to Hf215 and Hf230.", "In HSE06's charge −2 the passivant has left the defect's own atoms, and bonds to Hf215, Hf230 and Hf263.", "The lone interstitial: In HSE06's charge −1 it brings the new bonds Ga55–F264, Ga56–F264 and Ga58–F264. Charge +4 and +3 is lower in part of the gap, with holes in a new bond between two of the stack's anions beside the F.", "Where a charge has rebonded, that goes into its binding and reaction energies too.", "With the passivant: In HSE06's charge −1 and −2 every held start rebonded, so that the defect left the site at which it was made, or spread into the glass. A level to a charge that stayed includes that rearrangement, which needn't be undone when the carrier returns.", "With the passivant: In charge −2 it lies 0.5 Å into the amorphous HfO₂ from interface 2, the N face, (000-1), of GaN under HfO₂."], "conventions": "Edges, levels and orbitals count from each functional's own valence edge of GaN, where that layer comes nearest to the bare defect, though a lone interstitial inside that layer counts from the edge at its own place. A built-in field makes that edge vary with depth, which moves any energy that changes the charge. A binding energy is what it takes to remove the passivant, and a reaction energy is negative where passivation gives energy off. An energy at an edge or at mid-gap has the Fermi level there in GaN, and each defect in its lowest held charge. Atoms keep their numbers in the clean stack, added ones follow those, and z runs across the layers. Each near atom is at its periodic image nearest the defect, so a bond may cross the cell's edge. An IAO charge is an atom's charge in our DFT code's intrinsic atomic orbitals.", "band_edges_eV": {"HSE06": {"GaN": {"valence": 0.0, "conduction": 3.21}, "amorphous HfO₂": {"valence": -0.67, "conduction": 4.88}}, "HISS": {"GaN": {"valence": 0.0, "conduction": 4.06}, "amorphous HfO₂": {"valence": -0.82, "conduction": 5.53}}, "TASK": {"GaN": {"valence": 0.0, "conduction": 3.11}, "amorphous HfO₂": {"valence": -0.54, "conduction": 4.77}}, "r²SCAN": {"GaN": {"valence": 0.0, "conduction": 2.36}, "amorphous HfO₂": {"valence": -0.48, "conduction": 3.96}}, "G₀W₀ from HSE06, in the bulk crystal, on HSE06's scale, with no like correction to the defect's levels": {"known_error": "G₀W₀'s edges aren't shown to be better than the hybrids'. It has no vertex terms or vibrations, its gap of Si is 1.41 eV, or 26% over the 1.12 measured at room temperature, and a start from r²SCAN made seven crystals' gaps 6 to 15% narrower.", "GaN": {"valence": -0.8, "conduction": 3.11}}}, "binding_energy_eV": {"against a free F atom": {"with both in charge 0": {"HSE06": 2.24, "HISS": 2.26, "r²SCAN": 2.38}, "with both in charge −1": {"HSE06": 2.6, "HISS": 2.99, "r²SCAN": 2.95}, "at the valence edge": {"HSE06": 2.24, "HISS": 2.26, "r²SCAN": 2.75}, "at mid-gap": {"HSE06": 2.93, "HISS": 3.16, "r²SCAN": 3.4}, "at the conduction edge": {"HSE06": 4.53, "HISS": 5.19, "r²SCAN": 4.58}}, "against interstitial F, as found at one place 5.1 Å into the GaN": {"at the valence edge, with that as the fluoride ion": {"HSE06": 3.41, "r²SCAN": 2.96}, "at mid-gap, with that as the fluoride ion": {"HSE06": 2.49, "r²SCAN": 2.43}, "at the conduction edge, with that as the fluoride ion": {"HSE06": 2.49, "r²SCAN": 2.43}, "at the valence edge, with that in its lowest charge, which in HSE06 is +4": {"HSE06": -1.56, "r²SCAN": 0.76}}}, "reaction_energy_at_mid-gap_eV": {"exchanging atoms with F₂ molecules": {"HSE06": -2.15, "HISS": -2.51, "r²SCAN": -2.54}}, "effect on the gap of GaN": {"bare, it has a deep level in the gap; with the passivant, it has a deep level in the gap, with a charge that has rebonded": ["HSE06", "HISS", "TASK", "r²SCAN"]}, "lowest_held_charges_as_the_Fermi_level_rises_through_that_gap": {"bare": {"HSE06": ["0", "−1"], "HISS": ["0", "−1"], "TASK": ["0", "−1"], "r²SCAN": ["0", "−1"]}, "passivated": {"HSE06": ["0", "−1", "−2"], "HISS": ["0", "−1", "−2"], "TASK": ["−1", "−2"], "r²SCAN": ["−1", "−2"]}}, "charge_transition_levels_eV": {"bare": {"0/−1": {"HSE06": 0.71, "HISS": 1.21, "TASK": 0.17, "r²SCAN": 0.21}}, "passivated": {"0/−1": {"HSE06": 0.35, "HISS": 0.49, "TASK": -0.33, "r²SCAN": -0.36}, "−1/−2": {"HSE06": 1.28, "HISS": 1.85, "TASK": 0.66, "r²SCAN": 0.74}}}, "agreement_of_the_functionals": {"spread_of_the_binding_energy_at_mid-gap": "0.47 eV, or 16% of HSE06's binding energy", "all_give_the_reaction_with_the_elements_one_sign": true}, "bare_at_mid-gap_in_HSE06": [{"charge": "−1", "net_spin_moment_mu_B": 0, "atoms": [{"atom": "N11", "bonds_angstrom": {"Ga25": 1.903, "Ga29": 1.912, "Ga26": 1.92, "Hf230": 2.614}, "bond_angles_degrees": [84.9, 86.0, 106.0, 107.9, 113.5, 156.2], "iao_charge": -0.92, "iao_charge_in_the_clean_stack": -0.84}], "new_bonds_angstrom": {"N11–Hf230": 2.61}, "largest_move_of_a_host_atom_angstrom": {"within 5 Å": 0.25, "beyond": 0.12}, "included_correction_for_periodic_images_eV": 0.07}], "passivated_in_HSE06": [{"charge": "0", "net_spin_moment_mu_B": 0, "atoms": [{"atom": "F264", "bonds_angstrom": {"N11": 1.474, "Hf230": 2.363}, "bond_angles_degrees": [114.8], "iao_charge": -0.22}, {"atom": "N11", "bonds_angstrom": {"F264": 1.474, "Ga26": 1.975, "Ga25": 1.988, "Ga29": 1.991}, "bond_angles_degrees": [97.8, 100.2, 106.4, 114.6, 115.1, 118.6], "iao_charge": -0.41, "iao_charge_in_the_clean_stack": -0.84}, {"atom": "Hf178", "bonds_angstrom": {"O248": 1.971, "O240": 2.021, "O199": 2.067, "O225": 2.124, "O205": 2.141, "O171": 2.416}, "iao_charge": 1.51, "iao_charge_in_the_clean_stack": 1.51}, {"atom": "O186", "bonds_angstrom": {"Hf185": 2.004, "Hf196": 2.072, "Hf181": 2.179, "Hf184": 2.805}, "bond_angles_degrees": [80.9, 85.3, 98.1, 107.6, 138.8, 152.9]}, {"atom": "O240", "bonds_angstrom": {"Hf178": 2.021, "Hf227": 2.194, "Hf174": 2.229}, "bond_angles_degrees": [99.8, 108.2, 144.0], "iao_charge": -0.8, "iao_charge_in_the_clean_stack": -0.82}, {"atom": "Hf263", "bonds_angstrom": {"O248": 2.042, "O258": 2.042, "O256": 2.054, "O251": 2.055, "O183": 2.092, "O191": 2.225}, "iao_charge": 1.53, "iao_charge_in_the_clean_stack": 1.54}], "new_bonds_angstrom": {"N11–F264": 1.47, "Hf214–O237": 2.79, "Hf230–F264": 2.36}, "broken_bonds_angstrom": {"Hf178–O186": 2.89, "O240–Hf263": 3.07}, "largest_move_of_a_host_atom_angstrom": {"within 5 Å": 0.34, "beyond": 0.36}, "localised_orbitals": [{"eV": 4.36, "spin": "both", "filling": 0.0, "share_on_the_near_atoms": 0.78, "largest_shares": {"N11": 0.33, "F264": 0.19}}], "included_correction_for_periodic_images_eV": 0.0}, {"charge": "−1", "net_spin_moment_mu_B": 1, "atoms": [{"atom": "F264", "bonds_angstrom": {"Hf230": 2.071, "Hf215": 2.162}, "bond_angles_degrees": [111.8], "iao_charge": -0.46}, {"atom": "N11", "bonds_angstrom": {"Ga26": 1.905, "Ga29": 1.917, "Ga25": 1.928}, "bond_angles_degrees": [115.8, 116.5, 124.4], "iao_charge": -0.59, "iao_charge_in_the_clean_stack": -0.84}, {"atom": "N1", "bonds_angstrom": {"Ga17": 1.94, "Ga16": 1.949, "Ga28": 1.974, "Hf250": 2.424}, "bond_angles_degrees": [81.5, 96.9, 106.2, 106.6, 108.7, 151.0], "iao_charge": -0.91, "iao_charge_in_the_clean_stack": -0.92}, {"atom": "Hf213", "bonds_angstrom": {"O206": 1.905, "O189": 2.047, "O242": 2.094, "O231": 2.156, "N5": 2.238}, "iao_charge": 1.55, "iao_charge_in_the_clean_stack": 1.58}, {"atom": "N13", "bonds_angstrom": {"Ga28": 1.907, "Ga29": 1.909, "Ga18": 1.91}, "bond_angles_degrees": [103.6, 108.5, 111.8], "iao_charge": -0.94, "iao_charge_in_the_clean_stack": -0.91}, {"atom": "Hf230", "bonds_angstrom": {"O249": 2.011, "O169": 2.034, "F264": 2.071, "O205": 2.114, "O225": 2.118, "N10": 2.425}, "iao_charge": 1.61, "iao_charge_in_the_clean_stack": 1.57}, {"atom": "Hf178", "bonds_angstrom": {"O248": 1.951, "O240": 1.999, "O199": 2.051, "O225": 2.076, "O205": 2.202, "O171": 2.387}, "iao_charge": 1.49, "iao_charge_in_the_clean_stack": 1.51}, {"atom": "O186", "bonds_angstrom": {"Hf185": 2.006, "Hf196": 2.071, "Hf181": 2.267, "Hf184": 2.501}, "bond_angles_degrees": [84.6, 90.5, 92.2, 106.1, 148.1, 151.4], "iao_charge": -0.76}], "new_bonds_angstrom": {"N1–Hf250": 2.42, "Hf181–O205": 2.36, "Hf184–O186": 2.5, "Hf214–O237": 2.51, "Hf215–F264": 2.16, "Hf230–F264": 2.07}, "broken_bonds_angstrom": {"N1–Hf213": 2.89, "N13–Hf230": 3.04, "Hf178–O186": 3.2, "Hf214–O233": 3.0, "O240–Hf263": 3.23, "Hf250–O254": 3.19}, "largest_move_of_a_host_atom_angstrom": {"within 5 Å": 0.7, "beyond": 0.7}, "hirshfeld_spins": {"N11": 0.74}, "hyperfine_couplings_MHz": [{"atom": "F264", "isotope": "F-19", "isotropic": 322.4, "principal_values": [238.9, 239.9, 488.4]}, {"atom": "N11", "isotope": "N-14", "isotropic": 36.2, "principal_values": [-4.6, -4.5, 117.5]}, {"atom": "Ga26", "isotope": "Ga-69", "isotropic": -104.9, "principal_values": [-107.8, -105.7, -101.3]}, {"atom": "N44", "isotope": "N-14", "isotropic": 9.4, "principal_values": [6.6, 6.6, 15.0]}], "localised_orbitals": [{"eV": 2.65, "spin": "down", "filling": 0.0, "share_on_the_near_atoms": 0.92, "largest_shares": {"N11": 0.65}}], "included_correction_for_periodic_images_eV": -0.01}, {"charge": "−2", "net_spin_moment_mu_B": 0, "atoms": [{"atom": "F264", "bonds_angstrom": {"Hf230": 2.121, "Hf215": 2.146, "Hf263": 2.492}, "bond_angles_degrees": [100.1, 107.5, 147.5], "iao_charge": -0.46}, {"atom": "N11", "bonds_angstrom": {"Ga25": 1.908, "Ga29": 1.913, "Ga26": 1.941, "Hf230": 2.598}, "bond_angles_degrees": [84.6, 88.4, 104.4, 108.0, 112.3, 155.9], "iao_charge": -0.92, "iao_charge_in_the_clean_stack": -0.84}, {"atom": "O152", "bonds_angstrom": {"Ga137": 1.85, "Hf223": 2.011, "Hf238": 2.254}, "bond_angles_degrees": [101.5, 117.4, 130.3], "iao_charge": -0.76, "iao_charge_in_the_clean_stack": -0.79}, {"atom": "Hf222", "bonds_angstrom": {"O156": 2.048, "O179": 2.065, "O211": 2.117, "O193": 2.128, "O218": 2.141, "O239": 2.391, "O235": 2.429}, "iao_charge": 1.6, "iao_charge_in_the_clean_stack": 1.64}, {"atom": "O153", "bonds_angstrom": {"Ga138": 1.79, "Hf204": 1.936}, "bond_angles_degrees": [120.8], "iao_charge": -0.78, "iao_charge_in_the_clean_stack": -0.76}, {"atom": "Hf178", "bonds_angstrom": {"O248": 1.947, "O240": 2.049, "O225": 2.099, "O199": 2.103, "O205": 2.136, "O171": 2.309}, "iao_charge": 1.52, "iao_charge_in_the_clean_stack": 1.51}, {"atom": "O186", "bonds_angstrom": {"Hf185": 2.022, "Hf196": 2.16, "Hf184": 2.311, "Hf181": 2.367}, "bond_angles_degrees": [84.4, 88.6, 94.4, 104.8, 149.6, 152.8], "iao_charge": -0.78}, {"atom": "Hf214", "bonds_angstrom": {"O234": 2.081, "O216": 2.107, "O253": 2.108, "O239": 2.119, "O190": 2.169, "O254": 2.192, "O237": 2.39}, "iao_charge": 1.55, "iao_charge_in_the_clean_stack": 1.52}], "new_bonds_angstrom": {"N1–Hf250": 2.6, "N3–Hf255": 2.79, "N11–Hf230": 2.6, "O164–Hf228": 2.6, "Hf181–O205": 2.16, "Hf184–O186": 2.31, "Hf187–O232": 2.43, "O193–Hf222": 2.13, "Hf214–O237": 2.39, "Hf215–F264": 2.15, "Hf222–O239": 2.39, "Hf228–O247": 2.51, "Hf230–F264": 2.12, "Hf263–F264": 2.49}, "broken_bonds_angstrom": {"O152–Hf222": 3.49, "O153–Hf222": 3.25, "Hf178–O186": 3.29, "Hf214–O233": 3.03, "O216–Hf255": 2.88, "O240–Hf263": 3.42, "Hf250–O254": 3.15}, "largest_move_of_a_host_atom_angstrom": {"within 5 Å": 0.66, "beyond": 0.97}, "included_correction_for_periodic_images_eV": 0.08, "near_atoms_angstrom": {"N11": [0.08, -0.01, 0.37], "Ga26": [-1.26, 1.23, 1.03], "Ga25": [-0.45, -1.7, 1.08], "Ga29": [1.79, 0.55, 1.03], "Hf230": [1.32, -1.43, -1.42], "F264": [-0.12, -0.3, -2.49], "O251": [-1.86, 1.06, -1.88], "N7": [-2.21, -2.09, 0.33], "N10": [0.96, -2.89, 0.43], "Hf215": [-2.05, -1.15, -2.06], "N13": [3.02, -0.78, 0.36], "O169": [-0.33, -2.56, -1.91], "O225": [2.23, 0.25, -2.34], "N14": [2.25, 2.32, 0.31], "N12": [-0.99, 3.12, 0.44], "N40": [-0.45, -1.72, 3.05], "N41": [-1.32, 1.32, 3.01], "N44": [1.77, 0.57, 3.02], "Ga56": [0.01, 0.06, 3.65], "Hf263": [-0.81, 1.92, -3.38], "O254": [-4.01, -0.61, -2.07], "O190": [-2.42, -0.56, -3.98], "O205": [1.62, -1.72, -4.15], "O248": [0.23, -4.72], "Hf178": [2.11, 0.34, -4.43], "O240": [2.53, 2.31, -4.06], "O237": [5.11, -0.62, -2.61], "Hf196": [2.93, -3.38, -4.03], "Hf214": [-4.57, -0.74, -4.18], "Hf181": [0.97, -2.33, -6.11], "O199": [1.89, -0.43, -6.38], "O216": [-5.1, 1.3, -4.22], "O253": [-4.03, -2.68, -4.79], "O171": [3.9, 1.03, -5.72], "O186": [3.33, -2.35, -5.89], "O239": [-3.88, 0.04, -6.03], "Hf185": [3.95, -0.69, -6.87], "O234": [5.54, -1.23, -5.67], "O193": [-2.39, -1.43, -7.55], "Hf184": [5.39, -3.38, -5.95], "O211": [-3.25, 0.73, -8.3], "O218": [-4.33, -3.06, -7.43], "Hf222": [-4.4, -1.03, -8.1], "O235": [4.86, -2.02, -8.09], "O179": [-5.81, 0.44, -7.76], "Hf223": [3.85, -3.47, -9.16], "Hf204": [4.72, 1.48, -9.3], "O156": [-3.61, -1.06, -9.99], "Hf238": [-4.54, -4.64, -8.96], "O153": [4.91, -0.14, -10.35], "O152": [5.56, -3.37, -10.21], "Ga138": [4.85, 11.28], "Ga137": [5.79, -3.32, 11.31]}}], "higher_forms_with_the_passivant": {"charge 0": {"r²SCAN": [{"eV_higher": 1.15, "net_spin_moment_mu_B": 0, "new_bonds_angstrom": {"N11–Hf215": 2.53, "N11–F264": 1.56, "Ga29–F264": 2.11, "Hf230–F264": 2.34}, "broken_bonds_angstrom": {"N11–Ga29": 3.12, "O240–Hf263": 2.97}}]}, "charge −1": {"r²SCAN": [{"eV_higher": 0.04, "net_spin_moment_mu_B": 1, "new_bonds_angstrom": {"N1–Hf250": 2.53, "N3–Hf255": 2.85, "O164–Hf228": 2.55, "Hf181–O205": 2.35, "Hf184–O186": 2.47, "O193–Hf222": 2.13, "Hf214–O237": 2.38, "Hf215–F264": 2.17, "Hf222–O239": 2.45, "Hf230–F264": 2.06}, "broken_bonds_angstrom": {"N13–Hf230": 3.0, "O152–Hf222": 3.45, "O153–Hf222": 3.21, "Hf178–O186": 3.17, "O240–Hf263": 3.26, "Hf250–O254": 3.05}}, {"eV_higher": 2.25, "net_spin_moment_mu_B": 1, "new_bonds_angstrom": {"N11–Hf215": 2.4, "Ga29–F264": 1.97, "Hf181–O205": 2.5, "Hf184–O186": 2.6, "Hf214–O237": 2.41, "Hf230–F264": 2.11}, "broken_bonds_angstrom": {"N11–Ga29": 3.19, "Hf178–O186": 3.05, "O206–Hf226": 2.89, "O240–Hf263": 3.22}}]}, "charge −2": {"r²SCAN": [{"eV_higher": 3.04, "net_spin_moment_mu_B": 0, "new_bonds_angstrom": {"N7–Hf252": 2.19, "N8–Hf255": 2.46, "N11–Ga21": 2.0, "N11–Hf215": 2.32, "Ga29–F264": 1.89, "Hf181–O205": 2.54, "Hf184–O186": 2.58, "Hf230–F264": 2.14}, "broken_bonds_angstrom": {"N11–Ga29": 3.85, "Hf178–O186": 3.09, "O206–Hf226": 2.84, "O240–Hf263": 3.29}}]}}, "run_times": ["r²SCAN relaxation in our DFT code, 6 runs (262 to 263 atoms): 152 to 911 s each on 16 vCPUs (AMD EPYC, AMD EPYC 9R45, Intel Xeon).", "search of the defect's forms with the learned potential PET-MAD, 5 runs (262 to 264 atoms): 167 to 446 s each on 16 vCPUs (AMD EPYC, Intel Xeon).", "r²SCAN single point with a search for lower states in our DFT code, 3 runs (262 to 263 atoms): 182 to 745 s each on 32 vCPUs (AMD EPYC, Intel Xeon).", "r²SCAN rough single points on the proposed forms in our DFT code, 11 runs (262 to 264 atoms): 50 to 320 s each on 16 vCPUs (AMD EPYC, AMD EPYC 9755, Intel Xeon, Intel Xeon 6975P-C).", "HSE06 relaxation in our DFT code (263 atoms): 33 s on one H200.", "HSE06 single point with a search for lower states in our DFT code (263 atoms): 1,140 s on 32 vCPUs (AMD EPYC).", "HSE06 relaxation in our DFT code, 2 runs (262 atoms): 430 to 1,638 s each on 32 vCPUs (AMD EPYC 9755, Intel Xeon).", "HSE06 relaxation in our DFT code, 12 runs (262 to 264 atoms): 20 to 46 s each on one H100.", "HSE06 single point with a search for lower states in our DFT code, 11 runs (262 to 264 atoms): 58 to 119 s each on one H100.", "HISS single point with a search for lower states in our DFT code, 5 runs (262 to 263 atoms): 74 to 78 s each on one H100.", "HISS single point with a search for lower states in our DFT code (263 atoms): 1,463 s on 32 vCPUs (AMD EPYC).", "TASK single point with a search for lower states in our DFT code, 5 runs (262 to 263 atoms): 18 to 20 s each on one H100.", "TASK single point with a search for lower states in our DFT code (263 atoms): 170 s on 32 vCPUs (AMD EPYC).", "r²SCAN relaxation in our DFT code, 39 runs (263 to 264 atoms): 14 to 32 s each on one H100.", "relaxations with a learned potential, and not DFT, 15 runs (263 to 264 atoms): 6 to 21 s each on one shared H100.", "r²SCAN single point with a search for lower states in our DFT code, 9 runs (263 to 264 atoms): 18 to 29 s each on one H100."]}